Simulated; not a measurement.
{"formula": "Rb3UI2Br6", "space_group": "C2/m", "property": "relaxed structure and formation energy", "method": {"name": "r²SCAN+U (U = 1 eV on uranium)", "program": "dft", "known_error": "On oxides and halides of Ce and uranium in our tests, it missed measured formation enthalpies by 0.04 eV per atom on average."}, "notes": ["A learned potential took the relaxation's first steps, and DFT finished it. No distortion of lower symmetry was looked for, except any that an order of spins or orbitals brings, so the crystal may be unstable against one.", "The values with spin–orbit coupling rest on a further run, with no atom moved and the spins started along c. All the others leave it out.", "The hull is built from a list of measured and predicted phases of these elements, in the same method. Most of those were relaxed by a learned potential and then loosely by DFT, which in a few left the potential's cell as it was.", "The energies of the metals with a U, and of O₂, F₂ and Cl₂, each have a shift that is fitted to measured formation enthalpies.", "A label such as Rb1 counts that element's sites, in the structure's order.", "Our list of phases has no other structure of this formula, so none was compared.", "The moments on uranium are the spins alone, without the orbital moment, which opposes the spin and is usually as large or larger. The real moments on uranium, and their order, may be quite different, or they may vanish.", "Uranium has no stable isotope, so this crystal is radioactive.", "Its two gaps alone don't show whether spin–orbit coupling has inverted the bands.", "The formation energy isn't corrected for spin–orbit coupling.", "In our tests on UO₂, CeO₂ and CeF₃, the gap in r²SCAN+U was about 1 to 3 eV too narrow (against the measured gaps in Chen and Kaltsoyannis, J. Phys. Chem. C 126, 11426, 2022; Lukens et al., Chemical Science, 2023; and Itoh et al., Journal of Luminescence, 2009).", "With spin–orbit coupling a gap in r²SCAN+U is usually too narrow, unless the bands are inverted, so it needn't be nearer the real one than the gap without.", "r²SCAN+U can choose the wrong magnetic order, or give one to a crystal that really has none."], "caution": "Some of these results are doubtful; see the notes after them.", "values": {"formation_energy_eV_per_atom": -1.59, "energy_above_hull_meV_per_atom": 100, "band_gap_eV": 0.77, "gap_is_direct": false, "least_direct_gap_eV": 0.78, "density_g_per_cm3": 3.83, "volume_Å3_per_atom": 44.39, "magnetic_order": "ferromagnetic", "kind_of_order_is_decided_in_this_method": false, "net_moment_μB_per_formula_unit": 1.0, "band_gap_with_spin_orbit_eV": 0.5, "dimensions_of_bonding": 3, "is_polar": false, "nearest_neighbours_Å": {"U–Br": 2.69, "Rb–Br": 3.52, "Rb–I": 3.56}, "neighbours": {"Rb1": "4 Br at 3.52 Å and 2 I at 3.56 Å", "Rb2": "4 Br (2 at 3.65 and 2 at 3.66 Å) and 4 I (2 at 3.66 and 2 at 4.42 Å) [distorted RbBr₄I₄ hexagonal bipyramid]", "U": "6 Br (2 at 2.69 and 4 at 2.71 Å) [UBr₆ octahedron]", "I": "5 Rb (1 at 3.56, 2 at 3.66 and 2 at 4.42 Å)", "Br1": "1 U at 2.69 Å and 2 Rb at 3.66 Å", "Br2": "1 U at 2.71 Å and 2 Rb at 3.52 and 3.65 Å"}, "lowest_mixture_of_other_formulas": [{"formula": "Rb2UBr6", "space_group": "P2_1/c", "share_of_atoms": 0.75, "formation_energy_eV_per_atom": -1.859, "structure_is_from": "Alexandria"}, {"formula": "RbI3", "space_group": "Pnma", "share_of_atoms": 0.167, "formation_energy_eV_per_atom": -0.909, "structure_is_from": "the Materials Project"}, {"formula": "RbI", "space_group": "Fm-3m", "share_of_atoms": 0.083, "formation_energy_eV_per_atom": -1.728, "structure_is_from": "the Materials Project"}], "energy_above_that_mixture_meV_per_atom": 100}, "structure": {"cell": {"a": 17.914, "b": 9.636, "c": 6.172, "beta": 91.04}, "sites": [["Rb", "2a", 0, 0, 0], ["Rb", "4f", 0.25, 0.25, 0.5], ["U", "2d", 0, 0.5, 0.5], ["I", "4i", 0.1977, 0, 0.0772], ["Br", "4i", 0.3787, 0, 0.7503], ["Br", "8j", 0.0673, 0.2988, 0.7409]], "relaxed_in": "r²SCAN+U (U = 1 eV on uranium)", "before_relaxation": {"source": "a calculated one from the Alexandria database", "space_group": "C2/m", "cell": {"a": 18.123, "b": 9.834, "c": 6.305, "beta": 90.74}, "sites": [["Rb", "2a", 0, 0, 0], ["Rb", "4f", 0.25, 0.25, 0.5], ["U", "2d", 0, 0.5, 0.5], ["I", "4i", 0.1942, 0, 0.099], ["Br", "4i", 0.3801, 0, 0.7479], ["Br", "8j", 0.0656, 0.303, 0.7369]]}}, "notes_on_the_results": {"notes": ["Another state ties with parallel spins, which are shown by convention.", "The lowest orders that were compared lie within 1 meV per magnetic atom of each other, so in this method the crystal would order only below about 10 K, if at all, unless other pairs of spins couple more strongly.", "The formation energy is relative to bcc Rb, uranium's fitted energy, solid I₂ and solid Br₂.", "The magnetic order is undecided, since the lowest states are too close to rank with confidence.", "Occupations of the f shells' natural orbitals, out of 1 for each spin, with U = 1 eV on uranium: U, majority 1.00, 0.37, 0.29, 0.26, 0.07 × 3 and minority 0.16, 0.14 × 2, 0.07, 0.06 × 2, 0.00. These 5f orbitals are found without spin–orbit coupling, which would mix them, so the real states are combinations of them.", "The electrons with a U may settle in several states, and this is the lowest that a search found in this cell.", "The band gap is indirect, from Γ to the zone-boundary point k = (0, 0, 0.5). Both edges of the gap belong to the majority spin. The least direct gap within one spin lies at the zone-boundary point k = (1, 0, 0). Here k is in the reciprocal axes of the conventional cell."]}, "run_times": {"relaxation_and_ground_state": ["The learned potential PET-OMat, first guess at the structure, which DFT may not use (12 atoms): 8 s on 4 vCPUs (AMD EPYC).", "r²SCAN+U single point, 9 runs (12 atoms): from 37 s (9 k-points, spin-polarised, light settings) to 2.0 min (24 k-points, spin-polarised) on 4 vCPUs (Intel Xeon), summing to 11 min.", "r²SCAN+U single point, 7 runs (spin-polarised): from 17 s (24 atoms, 18 k-points, light settings) to 61 s (12 atoms, 72 k-points) on 16 vCPUs, summing to 4.5 min.", "r²SCAN+U search for the lowest filling of the orbitals, 2 runs (12 atoms, 9 k-points, spin-polarised, light settings): 48 s to 3.8 min each on 4 vCPUs (Intel Xeon).", "r²SCAN+U relaxation, 3 runs (spin-polarised): from 41 s (12 atoms, 72 k-points, 2 steps) to 2.0 min (12 atoms, 36 k-points, 14 steps) on 16 vCPUs, summing to 4.5 min.", "r²SCAN+U single point with band energies, 3 runs (12 atoms, spin-polarised): from 27 s (24 k-points, bands at 15 k-points) to 1.7 min (72 k-points, bands at 25 k-points) on 16 vCPUs (Intel Xeon), summing to 3.5 min.", "r²SCAN+U+SOC single point with band energies, 2 runs (12 atoms, 24 k-points): 4.6 min (bands at 15 k-points) and 21 min (with a search for the band edges over many further k-points) on 16 vCPUs (Intel Xeon).", "Together these used 11 vCPU-hours."]}}